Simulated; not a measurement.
{"formula": "RuB2", "space_group": "Pmmn", "property": "plasma frequency and Fermi velocity", "method": {"name": "r²SCAN", "program": "The DFT code and BoltzTraP2 26.3.1", "known_error": "In our tests on 28 metals, its plasma frequencies missed the measured ones by 13% in the median and were mostly too high, most of all in the magnets Fe and FeSn, at 1.7 and 2.6 times the measured."}, "notes": ["BoltzTraP2 interpolated the bands from 594 irreducible k-points. The sums over the Fermi surface are at 300 K, without spin–orbit coupling. The plasma frequency is Drude's, unscreened. All electrons are taken to have one mean free path λ, which isn't calculated. Correlations that make electrons heavier are left out."], "caution": "The crystal's structure or ground state is in some doubt; see the notes after the results.", "structure": {"origin_choice": 2, "cell": {"a": 2.867, "b": 4.644, "c": 4.038}, "sites": [["Ru", "2a", 0.25, 0.25, 0.1532], ["B", "4e", 0.25, 0.054, 0.6374]], "relaxed_in": "r²SCAN", "starting_structure": "a measured one from the Crystallography Open Database"}, "values": {"plasma_frequency_eV": 3.64, "rms_fermi_velocity_1e5_m_per_s": 5.01, "resistivity_times_mean_free_path_1e-16_ohm_m2": 19.7, "lowest_plasma_frequency_eV": 3.24, "highest_plasma_frequency_eV": 4.3, "resistivity_times_mean_free_path_along_best_axis_1e-16_ohm_m2": 13.7, "resistivity_times_mean_free_path_along_worst_axis_1e-16_ohm_m2": 26.4}, "ground_state": {"method": "r²SCAN", "program": "dft", "energy_above_hull_meV_per_atom": 0, "magnetic_order": "none"}, "notes_on_the_results": {"notes": ["The plasma frequency is 4.30 eV along b, 3.28 along c and 3.24 along a, with a root mean square of 3.64.", "The resistivity times λ is 13.7 × 10⁻¹⁶ Ω m² along b, 24.0 along c and 26.4 along a, with a harmonic mean of 19.7.", "The remaining notes are on the crystal's structure and ground state.", "Learned potentials relaxed some other structures of this formula and put them higher, and DFT didn't calculate them, so one may still be lower."]}, "run_times": {"this_property": ["r²SCAN single point with band energies, 3 runs (6 atoms, 784 k-points): from 6 s (bands at 216 k-points) to 9 s (bands at 594 k-points) on 4 vCPUs (AMD EPYC), summing to 22 s.", "BoltzTraP2, band interpolation and Boltzmann transport, 2 runs (6 atoms, 4 bands): 7 s (216 irreducible k-points) and 7 s (594 irreducible k-points) on 4 vCPUs (AMD EPYC).", "Together these used 2.4 vCPU-minutes."]}}